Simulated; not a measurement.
{"formula": "CaLaBiFeO6", "space_group": "Pc", "property": "plasma frequency and Fermi velocity", "method": {"name": "r²SCAN+U (U = 2.5 eV on Fe)", "program": "The DFT code and BoltzTraP2 26.3.1", "known_error": "In our tests on 28 metals, its plasma frequencies missed the measured ones by 13% in the median and were mostly too high, most of all in the magnets Fe and FeSn, at 1.7 and 2.6 times the measured."}, "notes": ["BoltzTraP2 interpolated the bands from 586 irreducible k-points. The sums over the Fermi surface are at 300 K, without spin–orbit coupling. The plasma frequency is Drude's, unscreened. All electrons are taken to have one mean free path λ, which isn't calculated. Correlations that make electrons heavier are left out.", "These figures depend on the U, and this method can leave a real Mott insulator metallic.", "These are the figures of the magnetic order that is given, and can change much with that order.", "The remaining notes are on the crystal's structure and ground state.", "r²SCAN+U can choose the wrong magnetic order, or give one to a crystal that really has none."], "caution": "Some of these results are doubtful; see the notes after them.", "structure": {"cell": {"a": 5.639, "b": 5.856, "c": 9.847, "beta": 124.48}, "sites": [["Ca", "2a", 0, 0.1933, 0], ["La", "2a", 0.4695, 0.3031, 0.501], ["Bi", "2a", 0.732, 0.2469, 0.2497], ["Fe", "2a", 0.2333, 0.2488, 0.752], ["O", "2a", -0.0012, 0.4386, 0.8063], ["O", "2a", 0.1057, 0.0339, 0.3119], ["O", "2a", 0.3577, 0.4593, 0.1926], ["O", "2a", 0.4675, 0.0604, 0.6976], ["O", "2a", 0.5825, 0.2893, 0.9878], ["O", "2a", 0.8933, 0.2045, 0.5146]], "relaxed_in": "r²SCAN+U (U = 2.5 eV on Fe)", "starting_structure": "a calculated one from the Alexandria database"}, "values": {"plasma_frequency_eV": 0.8, "rms_fermi_velocity_1e5_m_per_s": 2.3, "resistivity_times_mean_free_path_1e-16_ohm_m2": 181, "lowest_plasma_frequency_eV": 0.75, "highest_plasma_frequency_eV": 0.83, "resistivity_times_mean_free_path_along_best_axis_1e-16_ohm_m2": 166, "resistivity_times_mean_free_path_along_worst_axis_1e-16_ohm_m2": 204, "spin_polarisation_of_current_percent": -18}, "ground_state": {"method": "r²SCAN+U", "program": "dft", "energy_above_hull_meV_per_atom": 85, "magnetic_order": "ferromagnetic"}, "notes_on_the_results": {"notes": ["The plasma frequency is 0.83 eV along b, 0.82 at 3° from a and 0.75 at 3° from the normal to the ab plane, with a root mean square of 0.80.", "The resistivity times λ is 166 × 10⁻¹⁶ Ω m² along b, 177 along a and 204 normal to the ab plane, with a harmonic mean of 181.", "The mean plasma frequency is 0.51 eV for the majority spin and 0.61 eV for the minority spin, which add in squares. In these sums the two spins have 0.03 and 0.04 states per eV and atom, with root-mean-square velocities of 2.26 and 2.32 × 10⁵ m/s. With one relaxation time, the current's spin polarisation is 18%, in favour of the minority spin.", "In this method it has few carriers, whose number rests on a slight overlap of the bands, so these figures are only rough.", "The remaining notes are on the crystal's structure and ground state.", "The crystal comes out as a metal with its U, which suits insulators: a U favours moments, and an order of charges or orbitals that would open a gap can be missed."]}, "run_times": {"this_property": ["r²SCAN+U single point with band energies, 6 runs (20 atoms, 350 k-points, spin-polarised): from 92 s (bands at 84 k-points) to 2.4 min (bands at 320 k-points) on 16 vCPUs (AMD EPYC), summing to 12 min.", "BoltzTraP2, band interpolation and Boltzmann transport, 3 runs (20 atoms, 4 bands): from 2 s (84 irreducible k-points) to 3 s (586 irreducible k-points) on 4 vCPUs (Intel Xeon), summing to 7 s.", "Together these used 3.3 vCPU-hours."]}}